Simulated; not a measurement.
{"formula": "ThRhBi", "space_group": "F-43m", "property": "band gap", "method": {"name": "HSE06, without phonons or spin–orbit coupling, but for the values that name the coupling", "program": "dft", "known_error": "In our tests on 13 compounds of Ru, Rh or Os without moments, to which it gave under 2.3 eV, HSE06's gap was always wider than the measured one, by 0.35 eV on average."}, "notes": ["HSE06's band edges were sought on its k-mesh, at points where the ground state's bands lie at or near their edges, and where its own levels pointed to a narrower gap. So a place that symmetry doesn't fix is usually taken from those bands, and is only rough.", "The change that spin–orbit coupling makes to the gap is from HSE06 made self-consistent with it.", "Coordinates of k are in the reciprocal axes of the conventional cell."], "values": {"band_gap_eV": 1.02, "gap_type": "indirect", "valence_top_at": "Γ", "conduction_bottom_at": "near k = (0.52, 0, 0)", "least_direct_gap_eV": 1.08, "least_direct_gap_at": "Γ", "band_gap_with_spin_orbit_eV": 0.89, "least_direct_gap_with_spin_orbit_eV": 0.99}, "structure": {"cell": {"a": 6.764}, "sites": [["Th", "4a", 0, 0, 0], ["Rh", "4c", 0.25, 0.25, 0.25], ["Bi", "4b", 0.5, 0.5, 0.5]], "relaxed_in": "r²SCAN+rVV10", "starting_structure": "a calculated one from the Alexandria database"}, "ground_state": {"method": "r²SCAN+rVV10", "program": "dft", "energy_above_hull_meV_per_atom": 0, "band_gap_eV": 0.76, "band_gap_with_spin_orbit_eV": 0.7, "magnetic_order": "none"}, "notes_on_the_results": {"notes": ["The coupling changes the ground state's gap by at most a third, and on average narrows its direct gaps by under a third of the least one, so the bands are taken not to be inverted by it."]}, "run_times": {"this_property": ["HSE06 single point with band energies (3 atoms, 6×6×6 k-mesh, bands at 2 k-points): 10 s on 16 vCPUs (Intel Xeon).", "HSE06+SOC single point with band energies (3 atoms, 6×6×6 k-mesh, bands at 3 k-points): 66 s on 16 vCPUs (AMD EPYC).", "Together these used 20 vCPU-minutes."]}}